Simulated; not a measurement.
{"formula": "Sr2PdSn", "space_group": "Amm2", "property": "band gap", "method": {"name": "HSE06, without phonons or spin–orbit coupling", "program": "dft", "known_error": "In our tests HSE06 closed several narrow gaps, of up to 0.3 eV, and an optical one of 0.75 eV. A zero can also be false where the real crystal has a lower symmetry."}, "structure": {"cell": {"a": 4.709, "b": 4.943, "c": 11.067}, "sites": [["Sr", "2a", 0, 0, 0], ["Sr", "2b", 0.5, 0, 0.2869], ["Pd", "2a", 0, 0, 0.7039], ["Sn", "2b", 0.5, 0, 0.5904]], "relaxed_in": "r²SCAN", "starting_structure": "a calculated one from the Alexandria database"}, "values": {"band_gap_eV": 0.0, "band_gap_with_spin_orbit_eV": null}, "ground_state": {"method": "r²SCAN", "program": "dft", "energy_above_hull_meV_per_atom": 106, "band_gap_eV": 0.0, "band_gap_with_spin_orbit_eV": 0.0, "magnetic_order": "none"}, "notes_on_the_results": {"notes": ["HSE06 with spin–orbit coupling wasn't run, since so plain a metal would have no gap with it either."]}, "run_times": {"this_property": ["HSE06 single point with band energies (4 atoms, 162 k-points, bands at 13 k-points): 18 s on 16 vCPUs (AMD EPYC)."]}}